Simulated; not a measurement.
{"material": "Zn on GaSb(001)", "family": "semiconductors under one contact", "design": {"semiconductor": "GaSb", "face": "(001)", "contact": "Zn"}, "name": "Zn on GaSb(001)", "semiconductor": "GaSb", "semiconductor_face": "(001)", "contact": "Zn", "contact_structure": "hcp", "contact_space_group": "P6_3/mmc", "spin": "none, so any magnetic order is left out", "terminating_element": null, "segregated_element": null, "method": "Periodic cells of alternating semiconductor and contact, each with two interfaces and its own orientation of the contact, which takes the strain. The learned potential PET-MAD chose each cell's endings and arrangement. Our DFT code then relaxed all but the semiconductor's middle in r²SCAN (PAW, 480 eV). A barrier joins r²SCAN's Fermi level to the bulk's HSE06 band edges through the electrostatic potential in that middle, with spin–orbit coupling in the valence edge. It and the interface energy are means of the cell's two interfaces. The interface energy is against the bulk semiconductor and the strained contact, whose strain energy is r²SCAN's, at the chemical potentials given, which are in the middle of any range that is left free, and against the pure element for any added atoms. What any stress in that crystal adds to their difference is taken out. The comparison with measurements doesn't test that strain energy. The interface energy with no reservoir has each cell at the potentials that favour it least, of those that the two crystals allow. A relaxation has settled once its forces are under 0.12 eV/Å and the next step promises under 0.03 eV, or once they are under 0.35 eV/Å and two steps have gained under 0.03 eV.", "check_against_measurements": {"summary": "The calculated electron barriers were compared with 84 published values, for cleanly laid metals and a few silicides on 16 semiconductors, and their difference between two semiconductors under one contact was 0.42 eV off (root mean square), or 0.38 eV without two partly finished cases. Diamond, SiC, GaN and ZnO were then set aside, as their barriers had been 0.6 to 1.2 eV off in separate checks of changing the contact, and on the other eleven it was 0.30 eV off, against 0.58 eV for predicting none, with barriers that were 0.16 eV too low on average, and nearly 0.4 eV on ZnS, ZnTe and CdTe. The difference between two contacts on one III–V crystal was worse than predicting none, and so was that between two nitrides or other such compounds on Si or Ge. On Ge, counting a later comparison, six of the seven contacts that were calculated under 0.35 eV measure 0.49 to 0.60. The ordered alloys, InAs, GaSb, AlSb, AlP, BP, BAs, BeTe, CdSe, the polar faces of CdS, compound contacts on any of these but Si and Ge, hole barriers, interface energies and the effect of changing the face are unchecked.", "properties": {"electron barrier": {"bar": "missed, with an error in a change of 0.42 eV, against a bar of 0.40 and 1.50 for predicting no change, once two partly finished cases are counted", "least_change_taken_as_resolved": "0.45 eV"}}, "failed": {"a barrier's change between two contacts on one III–V crystal": "an error in a change of 0.22 eV, against a bar of 0.40 and 0.17 for predicting no change", "a barrier's change between two nitrides or other such compounds on Si or Ge": "an error in a change of 0.36 eV, against a bar of 0.40 and 0.26 for predicting no change"}}, "notes": ["every interface is clean and at 0 K; the search lets the outer 3 to 4 Å of each crystal mix, which for a reactive metal can take up most or all of the contact, as that may be only 11 Å thick", "the search is short and can miss the lowest arrangement, and the barriers have no image lowering or band bending", "the k-mesh is shifted to leave out the zone's centre, so states at a band's very edge aren't sampled; a negative barrier means that the Fermi level lies in the band, and its size is rough", "VASP supplied the band edges' small steps from the k-mesh to the true extrema, and the spin–orbit shift"], "caution": "Some of these results are doubtful; see the notes after them.", "electron_barrier_eV": 0.43, "hole_barrier_eV": 0.11, "hse06_band_gap_eV": 0.54, "interface_energy_J_per_m2": 0.51, "interface_energy_with_no_reservoir_J_per_m2": 0.61, "values_are": "means over the cells", "cells_without_a_result": 0, "barrier_standard_error_eV": 0.08, "barrier_standard_error_is": "from the 0.14 eV by which such a contact's cells usually scatter", "chemical_potentials_against_the_elements_eV": {"Ga": -0.23, "Sb": -0.23, "Zn": 0.0}, "cells": [{"contact_face": "(0001)", "contact_strains_percent": [-1.0, -4.8], "area_angstrom2": 112.8, "formula": "Ga48Sb54Zn121", "electron_barrier_eV": 0.39, "hole_barrier_eV": 0.15, "interface_energy_J_per_m2": 0.4, "k_mesh": [4, 2, 1], "largest_force_eV_per_angstrom": 0.037, "relaxation_settled": true, "thickest_mixed_layer_angstrom": 0.0, "contact_atoms": 121, "contact_atoms_over_3.6_angstrom_from_the_semiconductors": 97, "structure_from_the_learned_potential": {"lattice_angstrom": [[8.672, 0.0, 0.0], [0.0, 13.008, 0.0], [0.291, 0.789, 43.45]], "species": ["Zn", "Zn", "Zn", "Zn", "Zn", "Zn", "Zn", "Zn", "Zn", "Zn", "Zn", "Zn", "Zn", "Zn", "Zn", "Zn", "Zn", "Zn", "Zn", "Zn", "Zn", "Zn", "Zn", "Zn", "Zn", "Zn", "Zn", "Zn", "Zn", "Zn", "Zn", "Zn", "Zn", "Zn", "Zn", "Zn", "Zn", "Zn", "Zn", "Zn", "Sb", "Sb", "Sb", "Sb", "Sb", "Sb", "Ga", "Ga", "Ga", "Ga", "Ga", "Ga", "Sb", "Sb", "Sb", "Sb", "Sb", "Sb", "Ga", "Ga", "Ga", "Ga", "Ga", "Ga", "Sb", "Sb", "Sb", "Sb", "Sb", "Sb", "Ga", "Ga", "Ga", "Ga", "Ga", "Ga", "Sb", "Sb", "Sb", "Sb", "Sb", "Sb", "Ga", "Ga", "Ga", "Ga", "Ga", "Ga", "Sb", "Sb", "Sb", "Sb", "Sb", "Sb", "Ga", "Ga", "Ga", "Ga", "Ga", "Ga", "Sb", "Sb", "Sb", "Sb", "Sb", "Sb", "Ga", "Ga", "Ga", "Ga", "Ga", "Ga", "Sb", "Sb", "Sb", "Sb", "Sb", "Sb", "Ga", "Ga", "Ga", "Ga", "Ga", "Ga", "Sb", "Sb", "Sb", "Sb", "Sb", "Sb", "Ga", "Ga", "Ga", "Ga", "Ga", "Ga", "Sb", "Sb", "Sb", "Sb", "Sb", "Sb", "Zn", "Zn", "Zn", "Zn", "Zn", "Zn", "Zn", "Zn", "Zn", "Zn", "Zn", "Zn", "Zn", "Zn", "Zn", "Zn", "Zn", "Zn", "Zn", "Zn", "Zn", "Zn", "Zn", "Zn", "Zn", "Zn", "Zn", "Zn", "Zn", "Zn", "Zn", "Zn", "Zn", "Zn", "Zn", "Zn", "Zn", "Zn", "Zn", "Zn", "Zn", "Zn", "Zn", "Zn", "Zn", "Zn", "Zn", "Zn", "Zn", "Zn", "Zn", "Zn", "Zn", "Zn", "Zn", "Zn", "Zn", "Zn", "Zn", "Zn", "Zn", "Zn", "Zn", "Zn", "Zn", "Zn", "Zn", "Zn", "Zn", "Zn", "Zn", "Zn", "Zn", "Zn", "Zn", "Zn", "Zn", "Zn", "Zn", "Zn", "Zn"], "cartesian_positions_angstrom": [[6.432, 4.341, -18.792], [2.097, 4.34, -18.788], [2.104, 1.718, -18.741], [6.446, 1.72, -18.728], [2.106, 6.964, -18.736], [6.443, 6.962, -18.734], [6.46, 12.131, -18.696], [2.123, 9.564, -18.71], [2.121, 12.128, -18.71], [6.458, 9.56, -18.699], [4.301, 8.257, -18.115], [8.64, 0.424, -18.086], [8.638, 8.256, -18.102], [4.3, 0.423, -18.132], [8.633, 5.648, -18.125], [4.297, 5.649, -18.126], [4.298, 3.028, -18.12], [8.634, 3.031, -18.126], [4.341, 10.847, -17.82], [8.677, 10.843, -17.828], [2.282, 3.035, -16.231], [6.618, 3.035, -16.228], [6.62, 5.642, -16.232], [2.283, 5.642, -16.231], [6.586, 10.846, -16.125], [2.254, 10.846, -16.127], [2.28, 8.233, -16.111], [6.616, 8.233, -16.103], [6.613, 0.446, -16.092], [2.282, 0.446, -16.11], [0.132, 4.338, -15.674], [4.468, 4.339, -15.673], [4.463, 6.904, -15.496], [0.127, 6.905, -15.494], [0.126, 1.769, -15.488], [4.46, 1.768, -15.49], [0.122, 9.433, -15.367], [4.455, 9.431, -15.365], [0.121, 12.248, -15.364], [4.453, 12.25, -15.358], [8.652, 10.836, -13.134], [4.316, 10.833, -13.132], [0.003, 2.852, -12.977], [8.667, 5.834, -12.975], [4.332, 5.835, -12.975], [4.338, 2.854, -12.976], [6.481, 10.844, -11.658], [2.145, 10.844, -11.657], [6.504, 2.345, -11.471], [2.168, 2.346, -11.47], [2.159, 6.338, -11.469], [6.496, 6.338, -11.469], [6.506, 0.038, -10.105], [2.17, 0.038, -10.104], [6.505, 8.644, -10.1], [2.169, 8.644, -10.1], [2.176, 4.341, -9.747], [6.512, 4.341, -9.748], [0.002, 0.01, -8.528], [8.673, 8.667, -8.524], [4.338, 0.011, -8.528], [4.338, 8.667, -8.525], [8.679, 4.338, -8.275], [4.343, 4.339, -8.275], [4.337, 2.117, -6.878], [4.337, 6.559, -6.877], [4.337, 10.844, -6.958], [0.001, 2.117, -6.878], [0.001, 6.559, -6.877], [0.0, 10.843, -6.958], [6.504, 10.84, -5.366], [6.504, 2.168, -5.366], [6.504, 6.504, -5.366], [2.168, 10.84, -5.366], [2.168, 2.168, -5.366], [2.168, 6.504, -5.366], [6.504, 13.008, -3.833], [6.504, 4.336, -3.833], [6.504, 8.672, -3.833], [2.168, 13.008, -3.833], [2.168, 4.336, -3.833], [2.168, 8.672, -3.833], [0.0, 8.672, -2.3], [0.0, 0.0, -2.3], [0.0, 4.336, -2.3], [4.336, 8.672, -2.3], [4.336, 0.0, -2.3], [4.336, 4.336, -2.3], [0.0, 10.84, -0.766], [0.0, 2.168, -0.766], [0.0, 6.504, -0.766], [4.336, 10.84, -0.766], [4.336, 2.168, -0.766], [4.336, 6.504, -0.766], [2.168, 6.504, 0.766], [2.168, 10.84, 0.766], [2.168, 2.168, 0.766], [6.504, 6.504, 0.766], [6.504, 10.84, 0.766], [6.504, 2.168, 0.766], [2.168, 8.672, 2.3], [2.168, 13.008, 2.3], [2.168, 4.336, 2.3], [6.504, 8.672, 2.3], [6.504, 13.008, 2.3], [6.504, 4.336, 2.3], [4.336, 4.336, 3.833], [4.336, 8.672, 3.833], [4.336, 0.0, 3.833], [0.0, 4.336, 3.833], [0.0, 8.672, 3.833], [0.0, 0.0, 3.833], [4.336, 6.504, 5.366], [4.336, 10.84, 5.366], [4.336, 2.168, 5.366], [0.0, 6.504, 5.366], [0.0, 10.84, 5.366], [0.0, 2.168, 5.366], [6.504, 2.18, 6.904], [6.504, 6.515, 6.911], [6.504, 10.816, 6.901], [2.168, 2.183, 6.902], [2.167, 6.5, 6.913], [2.168, 10.816, 6.902], [6.51, 12.997, 8.397], [6.498, 4.352, 8.45], [2.156, -0.005, 8.392], [2.16, 4.341, 8.465], [6.501, 8.665, 8.479], [2.16, 8.656, 8.466], [4.332, 13.001, 9.888], [8.671, 12.99, 9.93], [8.655, 4.349, 10.011], [4.336, 4.357, 10.009], [4.322, 8.662, 10.028], [8.671, 8.668, 10.036], [4.371, 2.118, 11.458], [8.655, 2.127, 11.477], [4.314, 10.899, 11.493], [8.737, 10.878, 11.525], [8.698, 6.494, 11.618], [4.368, 6.5, 11.621], [2.208, 1.81, 12.936], [6.536, 11.236, 12.984], [2.239, 11.357, 13.145], [2.238, 6.472, 13.36], [6.593, 6.45, 13.36], [6.522, 1.674, 13.035], [8.778, 2.456, 14.348], [4.449, 2.561, 14.282], [8.79, 10.449, 14.366], [8.842, 7.764, 14.35], [4.507, 10.322, 14.259], [4.467, 7.733, 14.34], [5.132, 12.958, 14.509], [4.465, 5.175, 14.324], [8.809, 5.159, 14.304], [6.614, 3.956, 14.492], [7.767, 12.939, 14.463], [1.713, 0.201, 14.832], [2.263, 3.946, 14.556], [6.636, 8.943, 14.477], [2.285, 9.031, 14.495], [-0.531, 11.637, 16.653], [-0.621, 6.44, 16.468], [3.716, 6.443, 16.477], [3.703, 11.652, 16.276], [3.796, 1.229, 16.411], [-0.505, 1.229, 16.664], [3.824, 3.831, 16.7], [-0.514, 3.833, 16.669], [5.987, 2.524, 17.141], [1.663, 2.528, 17.163], [3.798, 9.059, 16.719], [-0.536, 9.049, 16.693], [5.95, 10.358, 17.15], [1.641, 10.346, 17.177], [1.609, 7.721, 17.147], [5.941, 7.728, 17.146], [1.62, 5.159, 17.171], [5.956, 5.157, 17.162], [1.748, 12.928, 17.406], [5.979, 12.932, 17.176], [2.873, 2.534, 19.951], [7.193, 2.532, 19.935], [4.988, 3.833, 19.287], [2.86, 5.134, 19.921], [0.656, 3.84, 19.305], [7.187, 5.132, 19.918], [4.983, 6.439, 19.313], [2.865, 7.733, 19.982], [0.654, 6.439, 19.329], [7.188, 7.74, 19.919], [4.982, 9.044, 19.283], [2.866, 10.334, 19.957], [0.659, 9.027, 19.308], [7.195, 10.333, 19.972], [4.983, 11.644, 19.292], [2.87, 12.936, 20.006], [0.644, 11.63, 19.342], [7.191, 12.938, 19.987], [4.976, 1.221, 19.257], [0.652, 1.24, 19.344], [3.185, 1.225, 22.52], [-1.155, 1.228, 22.534], [5.323, 2.528, 21.903], [3.193, 3.827, 22.504], [0.986, 2.532, 21.921], [-1.143, 3.826, 22.506], [5.332, 5.132, 21.936], [3.2, 6.439, 22.518], [0.993, 5.135, 21.915], [-1.143, 6.442, 22.503], [5.322, 7.744, 21.904], [3.186, 9.046, 22.524], [0.989, 7.741, 21.951], [-1.153, 9.041, 22.527], [5.323, 10.344, 21.944], [3.187, 11.637, 22.55], [0.976, 10.339, 21.911], [-1.143, 11.637, 22.578], [5.318, 12.934, 21.931], [0.973, 12.936, 21.948]]}, "structure_relaxed_in_r2scan": {"lattice_angstrom": [[8.672, 0.0, 0.0], [0.0, 13.008, 0.0], [0.259, 0.793, 43.523]], "species": ["Zn", "Zn", "Zn", "Zn", "Zn", "Zn", "Zn", "Zn", "Zn", "Zn", "Zn", "Zn", "Zn", "Zn", "Zn", "Zn", "Zn", "Zn", "Zn", "Zn", "Zn", "Zn", "Zn", "Zn", "Zn", "Zn", "Zn", "Zn", "Zn", "Zn", "Zn", "Zn", "Zn", "Zn", "Zn", "Zn", "Zn", "Zn", "Zn", "Zn", "Sb", "Sb", "Sb", "Sb", "Sb", "Sb", "Ga", "Ga", "Ga", "Ga", "Ga", "Ga", "Sb", "Sb", "Sb", "Sb", "Sb", "Sb", "Ga", "Ga", "Ga", "Ga", "Ga", "Ga", "Sb", "Sb", "Sb", "Sb", "Sb", "Sb", "Ga", "Ga", "Ga", "Ga", "Ga", "Ga", "Sb", "Sb", "Sb", "Sb", "Sb", "Sb", "Ga", "Ga", "Ga", "Ga", "Ga", "Ga", "Sb", "Sb", "Sb", "Sb", "Sb", "Sb", "Ga", "Ga", "Ga", "Ga", "Ga", "Ga", "Sb", "Sb", "Sb", "Sb", "Sb", "Sb", "Ga", "Ga", "Ga", "Ga", "Ga", "Ga", "Sb", "Sb", "Sb", "Sb", "Sb", "Sb", "Ga", "Ga", "Ga", "Ga", "Ga", "Ga", "Sb", "Sb", "Sb", "Sb", "Sb", "Sb", "Ga", "Ga", "Ga", "Ga", "Ga", "Ga", "Sb", "Sb", "Sb", "Sb", "Sb", "Sb", "Zn", "Zn", "Zn", "Zn", "Zn", "Zn", "Zn", "Zn", "Zn", "Zn", "Zn", "Zn", "Zn", "Zn", "Zn", "Zn", "Zn", "Zn", "Zn", "Zn", "Zn", "Zn", "Zn", "Zn", "Zn", "Zn", "Zn", "Zn", "Zn", "Zn", "Zn", "Zn", "Zn", "Zn", "Zn", "Zn", "Zn", "Zn", "Zn", "Zn", "Zn", "Zn", "Zn", "Zn", "Zn", "Zn", "Zn", "Zn", "Zn", "Zn", "Zn", "Zn", "Zn", "Zn", "Zn", "Zn", "Zn", "Zn", "Zn", "Zn", "Zn", "Zn", "Zn", "Zn", "Zn", "Zn", "Zn", "Zn", "Zn", "Zn", "Zn", "Zn", "Zn", "Zn", "Zn", "Zn", "Zn", "Zn", "Zn", "Zn", "Zn"], "cartesian_positions_angstrom": [[6.429, 4.334, -18.839], [2.092, 4.333, -18.837], [2.104, 1.72, -18.809], [6.443, 1.725, -18.789], [2.101, 6.97, -18.804], [6.44, 6.965, -18.8], [6.454, 12.126, -18.748], [2.131, 9.567, -18.754], [2.118, 12.124, -18.781], [6.462, 9.561, -18.745], [4.306, 8.258, -18.163], [8.641, 0.417, -18.178], [8.644, 8.26, -18.159], [4.298, 0.418, -18.2], [8.636, 5.666, -18.175], [4.295, 5.666, -18.196], [4.302, 3.009, -18.152], [8.642, 3.011, -18.145], [4.346, 10.855, -17.82], [8.685, 10.856, -17.828], [2.275, 3.024, -16.274], [6.613, 3.024, -16.278], [6.616, 5.658, -16.246], [2.279, 5.658, -16.247], [6.579, 10.858, -16.176], [2.243, 10.857, -16.181], [2.273, 8.23, -16.041], [6.606, 8.232, -16.052], [6.608, 0.448, -16.007], [2.274, 0.448, -16.02], [0.132, 4.338, -15.767], [4.466, 4.339, -15.783], [4.456, 6.888, -15.455], [0.123, 6.89, -15.455], [0.121, 1.799, -15.454], [4.455, 1.801, -15.459], [0.102, 9.463, -15.384], [4.44, 9.46, -15.378], [0.109, 12.234, -15.355], [4.443, 12.235, -15.353], [8.659, 10.842, -13.115], [4.32, 10.845, -13.113], [-0.008, 2.862, -12.925], [8.657, 5.828, -12.922], [4.323, 5.831, -12.92], [4.326, 2.865, -12.929], [6.49, 10.834, -11.633], [2.153, 10.832, -11.631], [6.493, 2.332, -11.442], [2.16, 2.333, -11.44], [2.156, 6.349, -11.434], [6.49, 6.349, -11.43], [6.502, 0.023, -10.087], [2.166, 0.023, -10.087], [6.5, 8.652, -10.074], [2.163, 8.651, -10.073], [2.167, 4.337, -9.743], [6.503, 4.336, -9.742], [-0.001, 0.01, -8.52], [8.669, 8.664, -8.511], [4.335, 0.01, -8.52], [4.333, 8.664, -8.512], [8.673, 4.337, -8.274], [4.336, 4.338, -8.274], [4.335, 2.115, -6.875], [4.335, 6.558, -6.872], [4.335, 10.843, -6.952], [-0.001, 2.115, -6.875], [-0.001, 6.558, -6.873], [-0.001, 10.843, -6.952], [6.504, 10.84, -5.366], [6.504, 2.168, -5.366], [6.504, 6.504, -5.366], [2.168, 10.84, -5.366], [2.168, 2.168, -5.366], [2.168, 6.504, -5.366], [6.504, 13.008, -3.833], [6.504, 4.336, -3.833], [6.504, 8.672, -3.833], [2.168, 13.008, -3.833], [2.168, 4.336, -3.833], [2.168, 8.672, -3.833], [0.0, 8.672, -2.3], [0.0, 0.0, -2.3], [0.0, 4.336, -2.3], [4.336, 8.672, -2.3], [4.336, 0.0, -2.3], [4.336, 4.336, -2.3], [0.0, 10.84, -0.766], [0.0, 2.168, -0.766], [0.0, 6.504, -0.766], [4.336, 10.84, -0.766], [4.336, 2.168, -0.766], [4.336, 6.504, -0.766], [2.168, 6.504, 0.766], [2.168, 10.84, 0.766], [2.168, 2.168, 0.766], [6.504, 6.504, 0.766], [6.504, 10.84, 0.766], [6.504, 2.168, 0.766], [2.168, 8.672, 2.3], [2.168, 13.008, 2.3], [2.168, 4.336, 2.3], [6.504, 8.672, 2.3], [6.504, 13.008, 2.3], [6.504, 4.336, 2.3], [4.336, 4.336, 3.833], [4.336, 8.672, 3.833], [4.336, 0.0, 3.833], [0.0, 4.336, 3.833], [0.0, 8.672, 3.833], [0.0, 0.0, 3.833], [4.336, 6.504, 5.366], [4.336, 10.84, 5.366], [4.336, 2.168, 5.366], [0.0, 6.504, 5.366], [0.0, 10.84, 5.366], [0.0, 2.168, 5.366], [6.505, 2.184, 6.898], [6.504, 6.512, 6.906], [6.505, 10.812, 6.897], [2.169, 2.183, 6.897], [2.169, 6.5, 6.906], [2.169, 10.813, 6.896], [6.51, 12.999, 8.387], [6.502, 4.35, 8.447], [2.156, -0.008, 8.389], [2.166, 4.341, 8.455], [6.504, 8.663, 8.469], [2.167, 8.656, 8.457], [4.334, 13.0, 9.882], [8.668, 12.994, 9.918], [8.668, 4.348, 9.993], [4.34, 4.355, 9.996], [4.331, 8.662, 10.013], [8.68, 8.668, 10.014], [4.358, 2.123, 11.447], [8.654, 2.134, 11.456], [4.314, 10.887, 11.479], [8.71, 10.87, 11.501], [8.688, 6.499, 11.589], [4.344, 6.501, 11.604], [2.193, 1.748, 12.93], [6.519, 11.231, 12.998], [2.216, 11.356, 13.097], [2.199, 6.462, 13.332], [6.557, 6.457, 13.314], [6.51, 1.684, 13.013], [8.73, 2.421, 14.323], [4.399, 2.538, 14.266], [8.738, 10.51, 14.344], [8.773, 7.737, 14.363], [4.429, 10.361, 14.255], [4.397, 7.718, 14.36], [5.066, 12.962, 14.504], [4.404, 5.194, 14.35], [8.751, 5.188, 14.341], [6.553, 3.948, 14.445], [7.672, 12.949, 14.509], [1.641, 0.147, 14.796], [2.193, 3.923, 14.499], [6.562, 8.967, 14.453], [2.202, 9.046, 14.469], [-0.48, 11.65, 16.664], [-0.563, 6.442, 16.543], [3.775, 6.44, 16.548], [3.76, 11.66, 16.354], [3.806, 1.226, 16.407], [-0.466, 1.231, 16.653], [3.828, 3.826, 16.651], [-0.507, 3.828, 16.617], [6.012, 2.525, 17.174], [1.692, 2.534, 17.213], [3.814, 9.062, 16.654], [-0.517, 9.067, 16.628], [5.988, 10.361, 17.193], [1.689, 10.346, 17.248], [1.643, 7.733, 17.154], [5.98, 7.739, 17.15], [1.654, 5.152, 17.183], [5.99, 5.149, 17.161], [1.766, 12.943, 17.38], [5.999, 12.943, 17.143], [2.886, 2.536, 19.936], [7.203, 2.539, 19.945], [5.016, 3.83, 19.325], [2.887, 5.14, 19.943], [0.684, 3.841, 19.356], [7.212, 5.14, 19.909], [5.007, 6.439, 19.31], [2.887, 7.733, 19.952], [0.68, 6.439, 19.334], [7.209, 7.737, 19.89], [5.006, 9.048, 19.315], [2.878, 10.332, 19.962], [0.68, 9.032, 19.353], [7.2, 10.328, 19.992], [5.022, 11.642, 19.318], [2.891, 12.943, 19.962], [0.662, 11.629, 19.361], [7.212, 12.948, 19.995], [5.005, 1.228, 19.274], [0.661, 1.245, 19.353], [3.172, 1.212, 22.542], [-1.159, 1.216, 22.584], [5.325, 2.522, 22.045], [3.185, 3.838, 22.511], [0.983, 2.529, 22.028], [-1.155, 3.838, 22.51], [5.326, 5.134, 21.92], [3.201, 6.44, 22.561], [0.988, 5.14, 21.942], [-1.15, 6.44, 22.548], [5.325, 7.746, 21.944], [3.172, 9.045, 22.536], [0.99, 7.738, 21.992], [-1.165, 9.038, 22.537], [5.32, 10.343, 22.057], [3.17, 11.641, 22.534], [0.974, 10.337, 22.006], [-1.149, 11.641, 22.59], [5.323, 12.936, 21.97], [0.974, 12.938, 21.938]]}}, {"contact_face": "(0001)", "contact_strains_percent": [4.3, 0.4], "area_angstrom2": 94.0, "formula": "Ga40Sb45Zn93", "electron_barrier_eV": 0.56, "hole_barrier_eV": -0.02, "interface_energy_J_per_m2": 0.59, "k_mesh": [4, 4, 1], "largest_force_eV_per_angstrom": 0.046, "relaxation_settled": true, "thickest_mixed_layer_angstrom": 0.0, "contact_atoms": 93, "contact_atoms_over_3.6_angstrom_from_the_semiconductors": 72, "structure_from_the_learned_potential": {"lattice_angstrom": [[4.336, 8.672, 0.0], [-8.672, 4.336, 0.0], [-4.809, -1.009, 41.9]], "species": ["Zn", "Zn", "Zn", "Zn", "Zn", "Zn", "Zn", "Zn", "Zn", "Zn", "Zn", "Zn", "Zn", "Zn", "Zn", "Zn", "Zn", "Zn", "Zn", "Zn", "Zn", "Zn", "Zn", "Zn", "Zn", "Zn", "Zn", "Zn", "Zn", "Zn", "Zn", "Zn", "Sb", "Sb", "Sb", "Sb", "Sb", "Ga", "Ga", "Ga", "Ga", "Ga", "Sb", "Sb", "Sb", "Sb", "Sb", "Ga", "Ga", "Ga", "Ga", "Ga", "Sb", "Sb", "Sb", "Sb", "Sb", "Ga", "Ga", "Ga", "Ga", "Ga", "Sb", "Sb", "Sb", "Sb", "Sb", "Ga", "Ga", "Ga", "Ga", "Ga", "Sb", "Sb", "Sb", "Sb", "Sb", "Ga", "Ga", "Ga", "Ga", "Ga", "Sb", "Sb", "Sb", "Sb", "Sb", "Ga", "Ga", "Ga", "Ga", "Ga", "Sb", "Sb", "Sb", "Sb", "Sb", "Ga", "Ga", "Ga", "Ga", "Ga", "Sb", "Sb", "Sb", "Sb", "Sb", "Ga", "Ga", "Ga", "Ga", "Ga", "Sb", "Sb", "Sb", "Sb", "Sb", "Zn", "Zn", "Zn", "Zn", "Zn", "Zn", "Zn", "Zn", "Zn", "Zn", "Zn", "Zn", "Zn", "Zn", "Zn", "Zn", "Zn", "Zn", "Zn", "Zn", "Zn", "Zn", "Zn", "Zn", "Zn", "Zn", "Zn", "Zn", "Zn", "Zn", "Zn", "Zn", "Zn", "Zn", "Zn", "Zn", "Zn", "Zn", "Zn", "Zn", "Zn", "Zn", "Zn", "Zn", "Zn", "Zn", "Zn", "Zn", "Zn", "Zn", "Zn", "Zn", "Zn", "Zn", "Zn", "Zn", "Zn", "Zn", "Zn", "Zn", "Zn"], "cartesian_positions_angstrom": [[-5.764, 8.783, -18.551], [-4.28, 4.439, -18.528], [1.516, 8.777, -18.554], [-6.882, 3.605, -18.48], [-3.101, 9.668, -18.473], [-2.239, 2.711, -18.499], [-6.326, 6.183, -18.474], [-1.651, 5.337, -18.435], [-1.062, 7.926, -18.48], [0.899, 6.197, -18.458], [-0.208, 0.988, -18.349], [-3.685, 7.071, -18.397], [0.339, 3.569, -18.416], [3.528, 7.097, -18.389], [-0.486, 10.463, -18.263], [-4.73, 9.985, -16.279], [-6.049, 4.776, -16.238], [-3.724, 3.016, -16.224], [-5.357, 7.338, -16.211], [-2.497, 8.254, -16.206], [1.372, 4.762, -16.173], [-1.783, 1.253, -16.152], [1.893, 7.4, -16.193], [-2.112, 10.863, -16.135], [-3.129, 5.679, -16.144], [-1.201, 3.914, -16.138], [0.748, 2.178, -15.625], [-0.58, 6.533, -15.612], [-0.017, 9.105, -15.521], [-4.17, 12.594, -15.516], [-4.389, 4.356, -14.232], [-4.298, 8.681, -14.204], [0.018, 10.633, -13.194], [-4.352, 11.078, -13.185], [0.037, 2.869, -13.028], [-0.036, 5.806, -13.012], [-4.334, 6.508, -12.858], [-2.167, 10.842, -11.648], [-2.179, 2.22, -11.602], [2.177, 6.46, -11.596], [-6.552, 6.619, -11.414], [-2.121, 6.393, -11.411], [2.169, 8.677, -10.083], [-2.134, 8.679, -10.034], [-6.534, 4.335, -10.034], [-2.218, 4.265, -9.871], [-6.45, 8.747, -9.872], [0.024, 8.696, -8.49], [4.315, 8.654, -8.492], [-4.411, 4.334, -8.416], [-4.257, 8.677, -8.415], [0.002, 4.338, -8.402], [-0.008, 10.832, -6.898], [-4.335, 6.505, -6.892], [-4.328, 10.853, -6.9], [0.003, 2.141, -6.909], [-0.002, 6.535, -6.91], [2.168, 6.504, -5.366], [-2.168, 2.168, -5.366], [-2.168, 6.504, -5.366], [-2.168, 10.84, -5.366], [-6.504, 6.504, -5.366], [2.168, 8.672, -3.833], [-2.168, 4.336, -3.833], [-2.168, 8.672, -3.833], [-6.504, 4.336, -3.833], [-6.504, 8.672, -3.833], [-4.336, 8.672, -2.3], [0.0, 0.0, -2.3], [0.0, 4.336, -2.3], [0.0, 8.672, -2.3], [-4.336, 4.336, -2.3], [-4.336, 10.84, -0.766], [0.0, 2.168, -0.766], [0.0, 6.504, -0.766], [0.0, 10.84, -0.766], [-4.336, 6.504, -0.766], [-2.168, 6.504, 0.766], [-2.168, 10.84, 0.766], [-6.504, 6.504, 0.766], [2.168, 6.504, 0.766], [-2.168, 2.168, 0.766], [-2.168, 8.672, 2.3], [-6.504, 4.336, 2.3], [-6.504, 8.672, 2.3], [2.168, 8.672, 2.3], [-2.168, 4.336, 2.3], [0.0, 4.336, 3.833], [0.0, 8.672, 3.833], [-4.336, 4.336, 3.833], [-4.336, 8.672, 3.833], [0.0, 0.0, 3.833], [0.0, 6.504, 5.366], [0.0, 10.84, 5.366], [-4.336, 6.504, 5.366], [-4.336, 10.84, 5.366], [0.0, 2.168, 5.366], [-6.497, 6.498, 6.927], [2.165, 6.426, 6.893], [-2.175, 2.156, 6.9], [-2.164, 6.564, 6.88], [-2.169, 10.875, 6.93], [-2.211, 4.392, 8.355], [2.171, 8.596, 8.373], [-2.156, 8.702, 8.467], [2.154, 4.3, 8.513], [-6.479, 4.362, 8.525], [-0.105, 4.352, 9.949], [4.29, 8.666, 9.976], [0.048, 8.672, 9.974], [-4.31, 8.651, 10.046], [-4.266, 4.383, 10.059], [-0.695, 2.168, 11.422], [-3.645, 2.159, 11.462], [-0.16, 6.497, 11.502], [-4.029, 10.854, 11.536], [-4.39, 6.539, 11.698], [2.224, 6.302, 12.414], [-6.259, 6.937, 13.545], [-2.667, 10.428, 13.911], [-1.361, 6.073, 13.904], [0.054, 1.689, 14.001], [-4.527, 2.63, 14.022], [-3.3, 7.886, 14.104], [-3.948, 5.164, 14.19], [3.842, 7.822, 14.259], [-6.56, 4.372, 14.342], [0.667, 4.372, 14.339], [1.857, 9.556, 14.387], [-1.896, 3.555, 14.39], [-0.786, 8.691, 14.424], [-5.428, 9.387, 14.423], [1.278, 7.026, 14.645], [-2.816, 6.374, 16.298], [-4.233, 10.703, 16.428], [-5.424, 5.49, 16.523], [-1.33, 2.038, 16.565], [1.236, 2.872, 16.5], [-1.668, 11.543, 16.564], [0.344, 9.839, 16.632], [-4.839, 8.054, 16.543], [-0.292, 7.22, 16.704], [-8.001, 4.64, 16.675], [-0.829, 4.631, 16.701], [-3.411, 3.754, 16.637], [1.784, 5.459, 16.759], [-2.255, 8.973, 16.736], [2.419, 8.111, 16.785], [-6.469, 4.339, 18.974], [-2.726, 10.41, 18.868], [-3.34, 7.776, 18.821], [-3.907, 5.191, 18.84], [0.17, 1.738, 18.896], [3.965, 7.799, 18.894], [-5.318, 9.532, 18.935], [-5.91, 6.926, 18.788], [-1.869, 3.45, 18.936], [1.89, 9.548, 18.93], [1.308, 6.917, 18.975], [0.729, 4.325, 18.948], [-4.473, 2.581, 18.885], [-0.699, 8.65, 19.0], [-1.324, 6.054, 18.881], [-5.429, 5.504, 21.183], [-1.672, 11.552, 21.164], [-2.276, 8.949, 21.136], [-2.85, 6.355, 21.054], [1.241, 2.9, 21.112], [-8.014, 4.649, 21.2], [-4.26, 10.7, 21.121], [-4.859, 8.103, 21.171], [-0.813, 4.627, 21.188], [-1.37, 2.013, 21.161], [2.391, 8.094, 21.133], [1.825, 5.501, 21.239], [-3.439, 3.759, 21.135], [0.338, 9.819, 21.22], [-0.259, 7.215, 21.246]]}, "structure_relaxed_in_r2scan": {"lattice_angstrom": [[4.336, 8.672, 0.0], [-8.672, 4.336, 0.0], [-4.848, -1.065, 41.936]], "species": ["Zn", "Zn", "Zn", "Zn", "Zn", "Zn", "Zn", "Zn", "Zn", "Zn", "Zn", "Zn", "Zn", "Zn", "Zn", "Zn", "Zn", "Zn", "Zn", "Zn", "Zn", "Zn", "Zn", "Zn", "Zn", "Zn", "Zn", "Zn", "Zn", "Zn", "Zn", "Zn", "Sb", "Sb", "Sb", "Sb", "Sb", "Ga", "Ga", "Ga", "Ga", "Ga", "Sb", "Sb", "Sb", "Sb", "Sb", "Ga", "Ga", "Ga", "Ga", "Ga", "Sb", "Sb", "Sb", "Sb", "Sb", "Ga", "Ga", "Ga", "Ga", "Ga", "Sb", "Sb", "Sb", "Sb", "Sb", "Ga", "Ga", "Ga", "Ga", "Ga", "Sb", "Sb", "Sb", "Sb", "Sb", "Ga", "Ga", "Ga", "Ga", "Ga", "Sb", "Sb", "Sb", "Sb", "Sb", "Ga", "Ga", "Ga", "Ga", "Ga", "Sb", "Sb", "Sb", "Sb", "Sb", "Ga", "Ga", "Ga", "Ga", "Ga", "Sb", "Sb", "Sb", "Sb", "Sb", "Ga", "Ga", "Ga", "Ga", "Ga", "Sb", "Sb", "Sb", "Sb", "Sb", "Zn", "Zn", "Zn", "Zn", "Zn", "Zn", "Zn", "Zn", "Zn", "Zn", "Zn", "Zn", "Zn", "Zn", "Zn", "Zn", "Zn", "Zn", "Zn", "Zn", "Zn", "Zn", "Zn", "Zn", "Zn", "Zn", "Zn", "Zn", "Zn", "Zn", "Zn", "Zn", "Zn", "Zn", "Zn", "Zn", "Zn", "Zn", "Zn", "Zn", "Zn", "Zn", "Zn", "Zn", "Zn", "Zn", "Zn", "Zn", "Zn", "Zn", "Zn", "Zn", "Zn", "Zn", "Zn", "Zn", "Zn", "Zn", "Zn", "Zn", "Zn"], "cartesian_positions_angstrom": [[-5.738, 8.837, -18.529], [-4.256, 4.489, -18.536], [1.495, 8.813, -18.525], [-6.888, 3.639, -18.53], [-3.12, 9.688, -18.458], [-2.23, 2.742, -18.513], [-6.309, 6.233, -18.474], [-1.65, 5.38, -18.463], [-1.076, 7.958, -18.521], [0.898, 6.239, -18.486], [-0.175, 1.028, -18.402], [-3.697, 7.093, -18.434], [0.342, 3.614, -18.482], [3.544, 7.144, -18.395], [-0.5, 10.532, -18.401], [-4.704, 10.044, -16.19], [-6.004, 4.791, -16.228], [-3.764, 2.975, -16.25], [-5.33, 7.36, -16.212], [-2.534, 8.229, -16.194], [1.357, 4.768, -16.221], [-1.758, 1.25, -16.177], [1.872, 7.403, -16.215], [-2.072, 10.866, -16.248], [-3.174, 5.646, -16.177], [-1.197, 3.908, -16.216], [0.728, 2.206, -15.608], [-0.582, 6.493, -15.562], [-0.047, 9.116, -15.527], [-4.134, 12.58, -15.531], [-4.357, 4.321, -14.199], [-4.295, 8.642, -14.155], [0.033, 10.603, -13.158], [-4.366, 11.07, -13.174], [0.053, 2.846, -12.975], [-0.049, 5.782, -12.962], [-4.331, 6.473, -12.81], [-2.166, 10.825, -11.633], [-2.171, 2.198, -11.566], [2.171, 6.453, -11.568], [-6.551, 6.586, -11.368], [-2.116, 6.393, -11.365], [2.169, 8.664, -10.056], [-2.135, 8.678, -10.01], [-6.54, 4.304, -10.008], [-2.219, 4.251, -9.861], [-6.45, 8.735, -9.865], [0.024, 8.696, -8.475], [4.311, 8.637, -8.474], [-4.412, 4.323, -8.404], [-4.26, 8.671, -8.404], [0.002, 4.332, -8.4], [-0.009, 10.826, -6.888], [-4.337, 6.498, -6.89], [-4.327, 10.844, -6.89], [0.004, 2.136, -6.908], [-0.003, 6.528, -6.908], [2.168, 6.504, -5.366], [-2.168, 2.168, -5.366], [-2.168, 6.504, -5.366], [-2.168, 10.84, -5.366], [-6.504, 6.504, -5.366], [2.168, 8.672, -3.833], [-2.168, 4.336, -3.833], [-2.168, 8.672, -3.833], [-6.504, 4.336, -3.833], [-6.504, 8.672, -3.833], [-4.336, 8.672, -2.3], [0.0, 0.0, -2.3], [0.0, 4.336, -2.3], [0.0, 8.672, -2.3], [-4.336, 4.336, -2.3], [-4.336, 10.84, -0.766], [0.0, 2.168, -0.766], [0.0, 6.504, -0.766], [0.0, 10.84, -0.766], [-4.336, 6.504, -0.766], [-2.168, 6.504, 0.766], [-2.168, 10.84, 0.766], [-6.504, 6.504, 0.766], [2.168, 6.504, 0.766], [-2.168, 2.168, 0.766], [-2.168, 8.672, 2.3], [-6.504, 4.336, 2.3], [-6.504, 8.672, 2.3], [2.168, 8.672, 2.3], [-2.168, 4.336, 2.3], [0.0, 4.336, 3.833], [0.0, 8.672, 3.833], [-4.336, 4.336, 3.833], [-4.336, 8.672, 3.833], [0.0, 0.0, 3.833], [0.0, 6.504, 5.366], [0.0, 10.84, 5.366], [-4.336, 6.504, 5.366], [-4.336, 10.84, 5.366], [0.0, 2.168, 5.366], [-6.494, 6.511, 6.921], [2.165, 6.426, 6.885], [-2.176, 2.167, 6.904], [-2.162, 6.574, 6.868], [-2.172, 10.882, 6.924], [-2.209, 4.411, 8.355], [2.163, 8.598, 8.361], [-2.156, 8.706, 8.447], [2.162, 4.309, 8.505], [-6.478, 4.375, 8.499], [-0.098, 4.36, 9.935], [4.286, 8.689, 9.935], [0.041, 8.672, 9.952], [-4.298, 8.674, 10.034], [-4.275, 4.412, 10.04], [-0.716, 2.179, 11.385], [-3.666, 2.182, 11.405], [-0.153, 6.508, 11.508], [-3.988, 10.881, 11.497], [-4.435, 6.57, 11.698], [2.273, 6.384, 12.364], [-6.234, 6.955, 13.6], [-2.69, 10.426, 13.912], [-1.3, 6.101, 13.974], [0.04, 1.706, 13.968], [-4.455, 2.628, 13.992], [-3.284, 7.859, 14.146], [-3.905, 5.195, 14.222], [3.859, 7.822, 14.321], [-6.542, 4.371, 14.33], [0.689, 4.352, 14.412], [1.853, 9.535, 14.443], [-1.874, 3.562, 14.394], [-0.756, 8.73, 14.406], [-5.36, 9.432, 14.412], [1.263, 6.996, 14.572], [-2.828, 6.363, 16.43], [-4.25, 10.7, 16.532], [-5.44, 5.496, 16.531], [-1.358, 2.016, 16.598], [1.221, 2.852, 16.594], [-1.68, 11.529, 16.562], [0.347, 9.844, 16.653], [-4.849, 8.049, 16.556], [-0.27, 7.212, 16.629], [-8.024, 4.615, 16.67], [-0.81, 4.621, 16.701], [-3.446, 3.744, 16.612], [1.807, 5.458, 16.722], [-2.258, 8.96, 16.694], [2.389, 8.097, 16.765], [-6.485, 4.332, 18.952], [-2.738, 10.405, 18.864], [-3.321, 7.779, 18.846], [-3.899, 5.197, 18.854], [0.15, 1.73, 18.894], [3.92, 7.787, 18.924], [-5.33, 9.519, 18.936], [-5.91, 6.923, 18.833], [-1.877, 3.449, 18.922], [1.877, 9.538, 18.971], [1.307, 6.924, 18.91], [0.718, 4.326, 18.963], [-4.475, 2.6, 18.877], [-0.695, 8.67, 18.954], [-1.307, 6.059, 18.898], [-5.433, 5.478, 21.17], [-1.678, 11.529, 21.138], [-2.263, 8.932, 21.174], [-2.846, 6.341, 21.11], [1.207, 2.869, 21.138], [-8.04, 4.62, 21.19], [-4.273, 10.681, 21.158], [-4.876, 8.076, 21.17], [-0.828, 4.615, 21.243], [-1.379, 1.993, 21.173], [2.362, 8.056, 21.18], [1.781, 5.471, 21.206], [-3.422, 3.747, 21.146], [0.34, 9.815, 21.221], [-0.245, 7.198, 21.186]]}}, {"contact_face": "(10-10)", "contact_strains_percent": [6.3, -6.3], "area_angstrom2": 75.2, "formula": "Ga28Sb32Zn70", "electron_barrier_eV": 0.35, "hole_barrier_eV": 0.19, "interface_energy_J_per_m2": 0.55, "rough_electron_barriers_at_the_semiconductors_upper_and_lower_faces_from_the_field_in_its_middle_eV": [0.27, 0.42], "k_mesh": [4, 4, 1], "largest_force_eV_per_angstrom": 0.053, "relaxation_settled": true, "thickest_mixed_layer_angstrom": 0.0, "contact_atoms": 70, "contact_atoms_over_3.6_angstrom_from_the_semiconductors": 54, "structure_from_the_learned_potential": {"lattice_angstrom": [[-8.672, 0.0, 0.0], [-4.336, -8.672, 0.0], [-6.512, -2.414, 37.939]], "species": ["Zn", "Zn", "Zn", "Zn", "Zn", "Zn", "Zn", "Zn", "Zn", "Zn", "Zn", "Zn", "Zn", "Zn", "Zn", "Zn", "Zn", "Zn", "Zn", "Zn", "Zn", "Zn", "Zn", "Zn", "Zn", "Zn", "Sb", "Sb", "Sb", "Sb", "Ga", "Ga", "Ga", "Ga", "Sb", "Sb", "Sb", "Sb", "Ga", "Ga", "Ga", "Ga", "Sb", "Sb", "Sb", "Sb", "Ga", "Ga", "Ga", "Ga", "Sb", "Sb", "Sb", "Sb", "Ga", "Ga", "Ga", "Ga", "Sb", "Sb", "Sb", "Sb", "Ga", "Ga", "Ga", "Ga", "Sb", "Sb", "Sb", "Sb", "Ga", "Ga", "Ga", "Ga", "Sb", "Sb", "Sb", "Sb", "Ga", "Ga", "Ga", "Ga", "Sb", "Sb", "Sb", "Sb", "Zn", "Zn", "Zn", "Zn", "Zn", "Zn", "Zn", "Zn", "Zn", "Zn", "Zn", "Zn", "Zn", "Zn", "Zn", "Zn", "Zn", "Zn", "Zn", "Zn", "Zn", "Zn", "Zn", "Zn", "Zn", "Zn", "Zn", "Zn", "Zn", "Zn", "Zn", "Zn", "Zn", "Zn", "Zn", "Zn", "Zn", "Zn", "Zn", "Zn", "Zn", "Zn", "Zn", "Zn"], "cartesian_positions_angstrom": [[-4.384, -1.979, -15.606], [-6.663, -6.18, -14.844], [-8.701, -2.118, -15.637], [-10.909, -6.877, -16.244], [-4.487, -7.626, -15.2], [-2.256, -3.336, -14.797], [-8.952, -4.99, -15.31], [-6.613, -0.596, -15.028], [-2.167, -0.706, -14.727], [-4.38, -4.802, -15.494], [-8.71, -7.801, -15.24], [-6.565, -3.308, -14.74], [-6.338, -7.928, -12.633], [-8.582, -0.769, -13.158], [-4.33, -3.323, -13.119], [-10.892, -4.861, -12.752], [-8.696, -3.334, -13.152], [-8.576, -6.312, -12.995], [-4.356, -0.732, -13.14], [-10.93, -7.496, -13.265], [-6.489, -4.698, -12.537], [-4.431, -6.104, -13.033], [-2.077, -2.087, -11.922], [-6.438, -2.07, -11.954], [-10.124, -6.498, -10.966], [-7.323, -6.429, -10.794], [-2.153, -0.126, -9.986], [-2.15, -4.154, -10.009], [-6.523, -0.128, -10.084], [-6.508, -4.106, -9.894], [0.032, -0.017, -8.468], [-4.389, -0.082, -8.477], [-8.697, -4.298, -8.411], [-4.302, -4.315, -8.444], [-4.326, -6.498, -6.939], [-8.684, -6.547, -6.93], [-8.67, -2.156, -6.872], [-4.332, -2.169, -6.858], [-6.504, -2.168, -5.366], [-2.168, -2.168, -5.366], [-6.504, -6.504, -5.366], [-10.84, -6.504, -5.366], [-6.504, 0.0, -3.833], [-2.168, 0.0, -3.833], [-6.504, -4.336, -3.833], [-10.84, -4.336, -3.833], [-4.336, -4.336, -2.3], [-8.672, -4.336, -2.3], [0.0, 0.0, -2.3], [-4.336, 0.0, -2.3], [-4.336, -2.168, -0.766], [-8.672, -2.168, -0.766], [-4.336, -6.504, -0.766], [-8.672, -6.504, -0.766], [-10.84, -6.504, 0.766], [-6.504, -6.504, 0.766], [-6.504, -2.168, 0.766], [-2.168, -2.168, 0.766], [-10.84, -4.336, 2.3], [-6.504, -4.336, 2.3], [-6.504, 0.0, 2.3], [-2.168, 0.0, 2.3], [-4.336, 0.0, 3.833], [0.0, 0.0, 3.833], [-4.336, -4.336, 3.833], [-8.672, -4.336, 3.833], [-8.672, -6.504, 5.366], [-4.336, -6.504, 5.366], [-4.336, -2.168, 5.366], [-8.672, -2.168, 5.366], [-2.174, -2.165, 6.895], [-6.5, -2.167, 6.912], [-10.836, -6.508, 6.914], [-6.513, -6.496, 6.901], [-6.481, -0.006, 8.455], [-2.217, 0.005, 8.415], [-10.839, -4.318, 8.43], [-6.487, -4.333, 8.453], [-4.372, -8.669, 9.868], [-8.671, -4.305, 9.988], [-4.316, -4.348, 9.986], [-4.328, -0.024, 10.039], [-8.739, -2.092, 11.477], [-4.298, -6.572, 11.46], [-8.711, -6.495, 11.6], [-4.387, -2.205, 11.624], [-6.569, -1.351, 12.907], [-6.431, -6.231, 12.923], [-10.86, -7.352, 12.966], [-2.176, -2.385, 13.013], [-10.176, -4.788, 13.799], [-5.788, -3.843, 13.753], [-8.307, -2.953, 14.096], [-3.952, -5.714, 14.094], [-6.462, -8.673, 15.395], [-6.77, -0.066, 15.028], [-8.345, -6.996, 14.462], [-4.102, -1.574, 14.638], [-6.229, -5.923, 15.471], [-1.938, -2.744, 15.496], [-10.603, -6.368, 15.682], [-4.326, -7.42, 16.273], [-6.304, -2.404, 15.744], [-8.569, -4.713, 15.952], [-8.636, -1.329, 16.352], [-4.251, -4.0, 16.014], [-4.416, -5.793, 18.336], [-2.289, -1.497, 17.829], [-10.897, -7.43, 17.967], [-8.77, -2.982, 18.495], [-6.56, -4.285, 17.501], [-4.562, 0.241, 16.544], [-8.783, -0.022, 18.704], [-10.859, -4.419, 17.52], [-6.588, -1.49, 18.106], [-8.732, -5.713, 18.393], [-6.696, -7.398, 17.867], [-4.406, -3.061, 18.5], [-13.189, -7.108, 20.864], [-10.951, -2.887, 20.119], [-10.969, -8.644, 20.317], [-8.671, -4.319, 20.776], [-6.528, -5.503, 19.832], [-4.38, -0.441, 18.997], [-8.677, -1.656, 20.924], [-10.869, -5.785, 20.013], [-6.139, -2.636, 20.442], [-8.573, -7.008, 20.687], [-6.469, -8.816, 20.338], [-4.311, -4.469, 20.759]]}, "structure_relaxed_in_r2scan": {"lattice_angstrom": [[-8.672, 0.0, 0.0], [-4.336, -8.672, 0.0], [-6.448, -2.292, 37.92]], "species": ["Zn", "Zn", "Zn", "Zn", "Zn", "Zn", "Zn", "Zn", "Zn", "Zn", "Zn", "Zn", "Zn", "Zn", "Zn", "Zn", "Zn", "Zn", "Zn", "Zn", "Zn", "Zn", "Zn", "Zn", "Zn", "Zn", "Sb", "Sb", "Sb", "Sb", "Ga", "Ga", "Ga", "Ga", "Sb", "Sb", "Sb", "Sb", "Ga", "Ga", "Ga", "Ga", "Sb", "Sb", "Sb", "Sb", "Ga", "Ga", "Ga", "Ga", "Sb", "Sb", "Sb", "Sb", "Ga", "Ga", "Ga", "Ga", "Sb", "Sb", "Sb", "Sb", "Ga", "Ga", "Ga", "Ga", "Sb", "Sb", "Sb", "Sb", "Ga", "Ga", "Ga", "Ga", "Sb", "Sb", "Sb", "Sb", "Ga", "Ga", "Ga", "Ga", "Sb", "Sb", "Sb", "Sb", "Zn", "Zn", "Zn", "Zn", "Zn", "Zn", "Zn", "Zn", "Zn", "Zn", "Zn", "Zn", "Zn", "Zn", "Zn", "Zn", "Zn", "Zn", "Zn", "Zn", "Zn", "Zn", "Zn", "Zn", "Zn", "Zn", "Zn", "Zn", "Zn", "Zn", "Zn", "Zn", "Zn", "Zn", "Zn", "Zn", "Zn", "Zn", "Zn", "Zn", "Zn", "Zn", "Zn", "Zn"], "cartesian_positions_angstrom": [[-4.386, -2.038, -15.596], [-6.582, -6.197, -14.768], [-8.714, -2.025, -15.604], [-10.932, -7.056, -16.36], [-4.446, -7.693, -15.183], [-2.219, -3.371, -14.829], [-8.866, -4.977, -15.422], [-6.559, -0.589, -14.909], [-2.193, -0.68, -14.762], [-4.289, -4.898, -15.48], [-8.698, -7.779, -15.311], [-6.561, -3.374, -14.774], [-6.355, -7.95, -12.679], [-8.62, -0.822, -13.139], [-4.337, -3.323, -13.188], [-10.932, -4.856, -12.749], [-8.741, -3.364, -13.206], [-8.663, -6.325, -13.096], [-4.388, -0.744, -13.197], [-11.078, -7.605, -13.017], [-6.512, -4.628, -12.539], [-4.483, -6.079, -13.06], [-2.102, -2.117, -11.941], [-6.47, -2.027, -11.951], [-10.032, -6.458, -10.977], [-7.346, -6.417, -10.894], [-2.176, -0.113, -10.017], [-2.152, -4.139, -9.998], [-6.487, -0.091, -10.073], [-6.527, -4.098, -9.901], [0.027, 0.016, -8.502], [-4.368, -0.063, -8.453], [-8.711, -4.266, -8.394], [-4.31, -4.355, -8.463], [-4.332, -6.514, -6.924], [-8.675, -6.513, -6.933], [-8.674, -2.108, -6.876], [-4.331, -2.201, -6.884], [-6.504, -2.168, -5.366], [-2.168, -2.168, -5.366], [-6.504, -6.504, -5.366], [-10.84, -6.504, -5.366], [-6.504, 0.0, -3.833], [-2.168, 0.0, -3.833], [-6.504, -4.336, -3.833], [-10.84, -4.336, -3.833], [-4.336, -4.336, -2.3], [-8.672, -4.336, -2.3], [0.0, 0.0, -2.3], [-4.336, 0.0, -2.3], [-4.336, -2.168, -0.766], [-8.672, -2.168, -0.766], [-4.336, -6.504, -0.766], [-8.672, -6.504, -0.766], [-10.84, -6.504, 0.766], [-6.504, -6.504, 0.766], [-6.504, -2.168, 0.766], [-2.168, -2.168, 0.766], [-10.84, -4.336, 2.3], [-6.504, -4.336, 2.3], [-6.504, 0.0, 2.3], [-2.168, 0.0, 2.3], [-4.336, 0.0, 3.833], [0.0, 0.0, 3.833], [-4.336, -4.336, 3.833], [-8.672, -4.336, 3.833], [-8.672, -6.504, 5.366], [-4.336, -6.504, 5.366], [-4.336, -2.168, 5.366], [-8.672, -2.168, 5.366], [-2.167, -2.197, 6.894], [-6.499, -2.181, 6.908], [-10.837, -6.51, 6.909], [-6.504, -6.486, 6.896], [-6.45, -0.012, 8.44], [-2.17, -0.008, 8.384], [-10.833, -4.345, 8.464], [-6.497, -4.341, 8.472], [-4.335, -8.691, 9.874], [-8.668, -4.314, 10.02], [-4.323, -4.365, 10.019], [-4.273, -0.02, 9.992], [-8.644, -2.108, 11.496], [-4.287, -6.59, 11.473], [-8.622, -6.534, 11.537], [-4.292, -2.17, 11.556], [-6.456, -1.846, 12.968], [-6.417, -6.439, 12.971], [-10.788, -6.884, 12.959], [-2.09, -2.255, 13.015], [-10.59, -4.549, 14.178], [-6.258, -4.178, 14.206], [-8.476, -2.856, 14.282], [-4.136, -5.846, 14.263], [-6.426, -8.738, 15.285], [-7.445, -0.03, 14.513], [-8.412, -7.311, 14.36], [-4.07, -1.512, 14.435], [-6.381, -6.218, 15.618], [-2.033, -2.569, 15.683], [-10.522, -6.648, 15.575], [-4.28, -7.401, 16.396], [-6.22, -2.08, 15.606], [-8.591, -4.859, 15.924], [-8.607, -1.329, 16.447], [-4.273, -3.909, 16.003], [-4.408, -5.716, 18.359], [-2.22, -1.402, 17.923], [-10.778, -7.299, 17.971], [-8.682, -2.947, 18.496], [-6.509, -4.214, 17.452], [-4.786, -0.029, 16.41], [-8.689, 0.047, 18.696], [-10.815, -4.56, 17.403], [-6.49, -1.474, 18.017], [-8.622, -5.64, 18.429], [-6.689, -7.425, 17.83], [-4.287, -2.983, 18.526], [-13.054, -7.068, 20.874], [-10.893, -2.799, 20.158], [-10.904, -8.63, 20.26], [-8.636, -4.225, 20.752], [-6.481, -5.678, 19.942], [-4.343, -0.255, 18.898], [-8.675, -1.474, 20.942], [-10.869, -5.614, 19.986], [-6.316, -2.696, 20.28], [-8.656, -6.944, 20.749], [-6.472, -8.668, 20.244], [-4.334, -4.34, 20.765]]}}], "notes_on_the_results": {"notes": ["in cells 1, 2 and 3 the two interfaces together are rich in the semiconductor's anions, as the search could choose among a face's endings and add atoms; a real contact with fewer to draw on could have another barrier", "the search could add or remove atoms at the chemical potentials given, as if from a reservoir, and the interface energy includes what that gained; had the two crystals been their only source, with pure elements left over, the same cells would give 0.61 J/m², or less if those elements reacted in turn", "in cells 1 and 3 the thin contact has sheared, changed its structure or lost its order, as most atoms in its middle have left its crystal's sites, and the interface energy includes what that gained", "the learned potential has this contact's own cell up to 12% from r²SCAN's, so its choice of cells is less sure", "the calculated gap is 0.2 to 0.4 eV narrower than the measured one"]}, "run_times": ["structure search with the learned potential PET-MAD, 3 runs (130 to 223 atoms): 489 to 1,333 s each on 16 vCPUs (Intel Xeon).", "r²SCAN relaxation in our DFT code, 2 runs (178 to 223 atoms): 426 to 530 s each on 60 vCPUs (AMD EPYC).", "r²SCAN single point in our DFT code (223 atoms): 1,013 s on 60 vCPUs (Intel Xeon).", "r²SCAN single point in our DFT code, 2 runs (130 to 178 atoms): 210 to 288 s each on 60 vCPUs (AMD EPYC).", "r²SCAN relaxation in our DFT code (130 atoms): 232 s on 16 vCPUs (AMD EPYC).", "r²SCAN relaxation of the bulk contact, strained and unstrained, in our DFT code, 3 runs (2 atoms): 302 to 704 s each on 4 vCPUs (Intel Xeon)."]}